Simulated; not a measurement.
{"formula": "Ti5O9", "space_group": "P1", "property": "magnetic ordering temperature, exchange couplings and magnons", "method": {"name": "r²SCAN linear response, with a classical Monte Carlo", "program": "The DFT code and UppASD 6.0.2", "known_error": "On insulators it came within a fifth of the measured ordering temperature for 10 of 16 in our first test, but within a quarter for only 3 of 11 in a second, where it gave 0.5 to 5 times the measured one."}, "notes": ["These values belong to the calculated collinear order, which may well not be the real one, and another order would have others.", "The spins are turned slightly, with all the electrons free to relax, and the energy is mapped on E = −Σ J e·e over pairs of unit vectors, so a positive J favours parallel spins.", "The response is on a k-mesh of 315 points, with 292 empty bands and a smearing of 0.1 eV.", "The response leaves out the U with which the crystal was relaxed.", "The Curie–Weiss temperature is much rougher than an ordering temperature, and can have the wrong sign where couplings compete.", "An element's sites are numbered as they come in the structure.", "The remaining notes are on the crystal's structure and ground state.", "A real form can lie above another if it is made at high pressure or temperature. DFT can also misrank two forms, as r²SCAN puts rutile above anatase, and hcp Co above bcc.", "r²SCAN+U can choose the wrong magnetic order, or give one to a crystal that really has none.", "A U can give moments to a compound with one d electron that really has none, as it does the metal SrVO₃, and VO₂, whose ions really pair."], "caution": "Some of these results are doubtful; see the notes after them.", "values": {"curie_temperature_K": null}, "structure": {"cell": {"a": 5.627, "b": 7.11, "c": 8.55, "alpha": 69.9, "beta": 74.65, "gamma": 71.39}, "sites": [["Ti", "1a", 0, 0, 0], ["Ti", "1a", 0.0164, 0.4991, 0.0012], ["Ti", "1a", 0.0895, 0.4674, 0.626], ["Ti", "1a", 0.0865, 0.9707, 0.6312], ["Ti", "1a", 0.3768, 0.1688, 0.2169], ["Ti", "1a", 0.3859, 0.6708, 0.2201], ["Ti", "1a", 0.4479, 0.1468, 0.8485], ["Ti", "1a", 0.4659, 0.6421, 0.8515], ["Ti", "1a", 0.731, 0.3192, 0.4185], ["Ti", "1a", 0.7306, 0.8216, 0.4279], ["O", "1a", 0.014, 0.31, 0.2325], ["O", "1a", 0.111, 0.6671, 0.4088], ["O", "1a", 0.1454, 0.6933, 0.0625], ["O", "1a", 0.1468, 0.6736, 0.7442], ["O", "1a", 0.3174, 0.9668, 0.1046], ["O", "1a", 0.3182, 0.9485, 0.79], ["O", "1a", 0.3537, 0.9715, 0.4517], ["O", "1a", 0.421, 0.3573, 0.9633], ["O", "1a", 0.4428, 0.3362, 0.6179], ["O", "1a", 0.482, 0.3661, 0.2887], ["O", "1a", 0.6436, 0.6262, 0.3433], ["O", "1a", 0.6473, 0.6306, 0.0061], ["O", "1a", 0.7201, 0.6275, 0.6697], ["O", "1a", 0.7516, 0.0158, 0.1843], ["O", "1a", 0.816, 0.0149, 0.8467], ["O", "1a", 0.8204, 0.0201, 0.509], ["O", "1a", 0.9863, 0.2836, 0.5643], ["O", "1a", 1.0444, 0.2927, 0.8801]], "relaxed_in": "r²SCAN+U (U = 1.4 eV on Ti)", "starting_structure": "a measured one from the Crystallography Open Database"}, "ground_state": {"method": "r²SCAN+U", "program": "dft", "energy_above_hull_meV_per_atom": 9, "magnetic_order": "ferromagnetic", "kind_of_order_is_decided_in_this_method": false}, "notes_on_the_results": {"notes": ["Since this calculation closes the gap, none of the figures below is given as a value.", "In this calculation it is a metal, although the ground state has a gap, so what follows are a metal's couplings and may be far from the insulator's. Its spins are Ti2 0.98, Ti5 0.98, Ti7 1.06 and Ti10 0.96 μB, with what they induce around them. The moments on Ti1 (0.17 μB), Ti3 (0.15 μB), Ti4 (0.15 μB), Ti6 (0.18 μB), Ti8 (0.15 μB) and Ti9 (0.15 μB) count as induced, and not as spins.", "The chief couplings in meV, each with the first atom's number of such neighbours: Ti2–Ti5 +21.8 (1 at 3.00 Å); Ti5–Ti10 +27.4 (1 at 3.00 Å); Ti5–Ti7 +17.5 (1 at 3.12 Å), +3.9 (1 at 6.44 Å); Ti2–Ti7 +5.5 (1 at 3.25 Å), +3.5 (1 at 5.27 Å); Ti7–Ti10 +1.9 (1 at 5.98 Å); Ti2–Ti10 −4.9 (1 at 6.00 Å). They are chosen by strength, number and nearness, and the strongest left out is Ti7–Ti7 +2.6 (2 at 5.63 Å).", "All of one atom's couplings add up to: Ti2 +42.2, Ti5 +85.8, Ti7 +50.6, Ti10 +37.8 meV. The model fades them out between 7 and 14 Å, and each sum is of the faded ones, though the chief couplings are given whole.", "In the model this order is stable against every small turn, so no spiral, canting or other order lies lower.", "In a classical Monte Carlo (UppASD) it orders at 133 K, against 224 K in mean field. Moments this small change their size as they turn, which the model leaves out, so the temperatures may be wrong by a factor of two or more. The Curie–Weiss temperature is +209 K.", "Magnons, by UppASD's linear spin-wave theory without anisotropy: their band is 230 meV wide, and the stiffness D of ħω = Dq² is 305 meV Å², the geometric mean of three principal values that run from 230 to 390. That is an exchange stiffness A of 1.6 pJ/m. The higher magnons would be broadened by the electrons' spin flips.", "The remaining notes are on the crystal's structure and ground state.", "Started from a learned potential's guess instead, DFT relaxes the crystal into another form, with space group P1 and 10.71 Å³ per atom, which is 9 meV per atom lower.", "The crystal lies 9 meV per atom above another structure of this formula, in space group P-1.", "The magnetic order is undecided, since the lowest states are too close to rank with confidence.", "The magnetic order is in doubt, since the runs that ranked the orders may have filled the orbitals differently."]}, "run_times": {"this_property": ["r²SCAN single point (28 atoms, 60 k-points, spin-polarised, light settings): 62 s on 16 vCPUs (Intel Xeon).", "r²SCAN single point with exchange couplings (28 atoms, 315 k-points, spin-polarised): 2.5 h on 32 vCPUs (Intel Xeon).", "UppASD, classical Heisenberg Monte Carlo temperature scan with the model's ground state and spin waves (4 spins and 303 couplings per cell, supercells of some thousands of spins): 18 s on 16 vCPUs (Intel Xeon).", "Together these used 81 vCPU-hours."]}}